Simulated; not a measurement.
{"formula": "CaLaPuO6", "space_group": "P-31c", "property": "relaxed structure and formation energy", "method": {"name": "r²SCAN", "program": "dft", "known_error": "On compounds of Pa to Cm in our tests, with or without rVV10, it missed over 50 measured formation enthalpies by 0.07 to 0.08 eV per atom and 147 volumes by 2.2% on average."}, "notes": ["A learned potential took the relaxation's first steps, and DFT finished it. No distortion of lower symmetry was looked for, except any that an order of spins or orbitals brings, so the crystal may be unstable against one.", "The values with spin–orbit coupling rest on a further run, with no atom moved and the spins started along c. All the others leave it out. With Pa to Cm we haven't tested the coupling's effect on the formation energy against measurement, and it can differ much between functionals and between programs.", "The hull is built from a list of measured and predicted phases of these elements, in the same method. Most of those were relaxed by a learned potential and then loosely by DFT, which in a few left the potential's cell as it was.", "In our tests the cohesive energies of Th to Cm missed by up to 1 eV per atom.", "The density takes Pu's mass number as 244.", "Our list of phases has no other structure of this formula, so none was compared.", "A partly filled 5f shell has several states in r²SCAN, and a calculation can end in one that is up to 0.1 eV per atom above the lowest, with another gap and another ranking of the magnetic orders.", "The moments on plutonium are the spins alone, without the orbital moment, which opposes the spin and is usually as large or larger. The real moments on plutonium, and their order, may be quite different, or they may vanish.", "Plutonium has no stable isotope, so this crystal is radioactive.", "With spin–orbit coupling a gap in r²SCAN is usually too narrow, so it needn't be nearer the real one than the gap without.", "r²SCAN can choose the wrong magnetic order, or give one to a crystal that really has none."], "caution": "Some of these results are doubtful; see the notes after them.", "values": {"formation_energy_eV_per_atom": -3.015, "energy_above_hull_meV_per_atom": 45, "cohesive_energy_eV_per_atom": 5.94, "band_gap_eV": 2.07, "gap_is_direct": false, "least_direct_gap_eV": 2.1, "density_g_per_cm3": 6.14, "volume_Å3_per_atom": 15.59, "magnetic_order": "antiferromagnetic", "kind_of_order_is_decided_in_this_method": false, "net_moment_μB_per_formula_unit": 0.0, "formation_energy_with_spin_orbit_eV_per_atom": -3.089, "band_gap_with_spin_orbit_eV": 1.6, "dimensions_of_bonding": 3, "is_polar": false, "nearest_neighbours_Å": {"Pu–O": 2.0, "Ca–O": 2.32, "La–O": 2.46}, "neighbours": {"Ca": "6 O at 2.32 Å [CaO₆ octahedron, angles 73 to 99°]", "La": "6 O at 2.46 Å [LaO₆ octahedron]", "Pu": "6 O at 2.00 Å [PuO₆ octahedron]", "O": "1 Pu at 2.00 Å, 1 Ca at 2.32 Å and 1 La at 2.46 Å"}, "shortest_distances_of_other_pairs_Å": {"Ca–Pu": 3.32}, "lowest_mixture_of_other_formulas": [{"formula": "La2PuO6", "space_group": "C2/c", "share_of_atoms": 0.5, "formation_energy_eV_per_atom": -3.366, "structure_is_by_analogy": true}, {"formula": "Ca2PuO5", "space_group": "P2_1/c", "share_of_atoms": 0.444, "formation_energy_eV_per_atom": -3.094, "structure_is_by_analogy": true}, {"formula": "O2", "space_group": "C2/m", "share_of_atoms": 0.056, "formation_energy_eV_per_atom": -0.028, "structure_is_from": "the Materials Project"}], "energy_above_that_mixture_meV_per_atom": 45}, "structure": {"cell": {"a": 5.747, "c": 9.81}, "sites": [["Ca", "2c", "1/3", "2/3", 0.25], ["La", "2b", 0, 0, 0], ["Pu", "2d", "2/3", "1/3", 0.25], ["O", "12i", 0.0424, 0.3765, 0.6377]], "relaxed_in": "r²SCAN", "before_relaxation": {"source": "a calculated one from the Alexandria database", "space_group": "P-31c", "cell": {"a": 5.78, "c": 9.897}, "sites": [["Ca", "2c", "1/3", "2/3", 0.25], ["La", "2b", 0, 0, 0], ["Pu", "2d", "2/3", "1/3", 0.25], ["O", "12i", 0.0427, 0.3746, 0.6375]]}}, "notes_on_the_results": {"notes": ["The lowest orders that were compared lie within 1 meV per magnetic atom of each other, so in this method the crystal would order only below about 10 K, if at all, unless other pairs of spins couple more strongly.", "Through its 6 O, Ca shares edges with 3 Pu, and corners with 6 La. Through its 6 O, La shares corners with 6 Ca and 6 Pu. Through its 6 O, Pu shares edges with 3 Ca, and corners with 6 La.", "The formation energy is relative to fcc Ca, double hcp La, distorted δ-Pu (not its usual form, antiferromagnetic in r²SCAN, unlike the real metal) and O₂ molecules.", "The magnetic order is undecided, since the lowest states are too close to rank with confidence.", "The gap depends on the order: in r²SCAN and on the same k-points, another state, with a net moment of 1.0 μB per formula unit, has a gap that is 0.05 eV narrower.", "The band gap is indirect, from Γ to a point near k = (0.3, 0, 0). The least direct gap lies at Γ. r²SCAN puts the filled 5f levels of plutonium too high and the empty ones too low, so the real gap may be much wider than r²SCAN's, as it was by 1.5 to 2 eV in our tests of three dioxides. Here k is in the reciprocal axes of the conventional cell."]}, "run_times": {"relaxation_and_ground_state": ["The learned potential PET-OMat, first guess at the structure, which DFT may not use (18 atoms): 16 s on 4 vCPUs (AMD EPYC).", "r²SCAN single point, 4 runs (18 atoms): from 11 s (32 k-points, light settings) to 49 s (48 k-points, spin-polarised) on 4 vCPUs (Intel Xeon), summing to 2.3 min.", "r²SCAN single point, 12 runs (spin-polarised): from 10 s to 58 s (both of those: 36 atoms, 16 k-points, light settings) on 16 vCPUs, summing to 5.8 min.", "r²SCAN relaxation (18 atoms, 48 k-points, spin-polarised, 5 steps): 41 s on 16 vCPUs (Intel Xeon).", "r²SCAN single point with band energies, 2 runs (18 atoms, 196 k-points, spin-polarised): 44 s (bands at 51 k-points) and 65 s (bands at 15 k-points) on 16 vCPUs.", "r²SCAN single point with band energies (18 atoms, 32 k-points, bands at 9 k-points, spin-polarised): 91 s on 4 vCPUs (Intel Xeon).", "r²SCAN+SOC single point with band energies, 2 runs (18 atoms, 32 k-points): 42 s (bands at 9 k-points) and 3.9 min (with a search for the band edges over many further k-points) on 16 vCPUs (AMD EPYC).", "Together these used 3.7 vCPU-hours."]}}